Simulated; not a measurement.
{"formula": "BiRhS", "space_group": "P2_13", "property": "point defect", "of": {"defect": "F on S's site"}, "method": {"name": "HSE06 supercell at one k-point, with the atoms held where r²SCAN left them after a search in PBEsol, and corrected for its size", "program": "VASP 6.6.1, with our DFT code for the band gap and the permittivities, our DFT code for the step to the valence-band top, and pydefect 0.10.1 for the correction", "known_error": "Twenty donors' levels were 0.13 eV from measured ones on average, but the eight deeper than 0.1 eV were 0.3 off and the worst 1.2. Any check of this hybrid's levels against measurement, here or in the notes, used r²SCAN's step from the supercell's highest filled level to the valence-band top. None was repeated with the hybrid's own step, which is used here. That step is calculated in our DFT code, and is taken to be the same in VASP."}, "notes": ["Charges from +1 to −1 were calculated, in a supercell of 48 atoms whose images lie 10.7 Å apart. There, at one mean-value k-point, away from Γ, VASP relaxed eight defect structures with PBEsol, and then, with r²SCAN, the best at each charge that the defect held. A relaxation stops, often at its first step in the second functional, once it is predicted to gain under 4 meV more in the first or 8 meV in the second, and that gain is counted. One that runs out of steps may have up to 50 meV left. The size correction (after Kumagai and Oba) uses a static permittivity of 32.", "Only the nearest neighbours are listed, so longer bonds may be left out.", "A shallow level's depth isn't the hybrid's own, since the model takes its mass and permittivity from the study in r²SCAN.", "The remaining notes are on the crystal's structure and ground state.", "Without spin–orbit coupling, the gap in r²SCAN of a compound of Pb, Bi or Po can be far wider than the real one, as it is in PbTe and Bi₂Te₃.", "With spin–orbit coupling a gap in r²SCAN is usually too narrow, so it needn't be nearer the real one than the gap without."], "caution": "Some of these results are doubtful; see the notes after them.", "structure": {"cell": {"a": 6.183}, "sites": [["Bi", "4a", 0.3723, 0.3723, 0.3723], ["Rh", "4a", 0.0205, 0.0205, 0.0205], ["S", "4a", 0.6185, 0.6185, 0.6185]], "relaxed_in": "r²SCAN", "starting_structure": "a calculated one from the Materials Project"}, "values": {"host_band_gap_eV": 0.94, "stable_charges": null, "transition_levels": [{"charges": "+1/0", "above_valence_band_eV": 0.94, "below_conduction_band_eV": 0.0, "kind": "shallow donor"}]}, "ground_state": {"method": "r²SCAN", "program": "our DFT code", "energy_above_hull_meV_per_atom": 0, "magnetic_order": "none"}, "notes_on_the_results": {"notes": ["VASP then ran HSE06 on two of the defect's structures and on the perfect cell, with the atoms held. Those are the states that were stable in r²SCAN or might become so, and the hybrid hasn't tested any other charge. The valence-band top is the perfect cell's highest level, moved by HSE06's own step from its k-point to the true top, and the gap of 0.9 eV is HSE06's by our DFT code. These values leave out spin–orbit coupling, which narrows the ground state's gap by 0.14 eV. The step from the perfect cell's highest filled level to the valence-band top is 0.35 eV, by two HSE06 runs in our DFT code on r²SCAN's structures: the perfect supercell at its one k-point, and the crystal's own cell on a k-mesh. Having only one k-point shifts that level, usually downwards through the exact exchange, and counting the step from it cancels that error.", "The level (+1/0) is shallow: no deeper state of its electron was found, and a hydrogen-like model with a calculated band mass of 0.66 free-electron masses binds it by under 0.01 eV.", "Counting from the valence-band top, the study from r²SCAN's energies, in the same gap, has (+1/0) shallow, under 0.01 eV from the conduction-band bottom by a hydrogen-like model.", "At a charge of +1, it has 1 Bi at 2.28 Å and 3 Rh at 2.58 to 2.71 Å, where S had 3 Rh at 2.47 Å and 1 Bi at 2.64 Å, and lies 0.4 Å off the site.", "In HSE06 some of the charge is in a band at a charge of 0, so that state is left out.", "This method can miss carriers that trap themselves on low-spin Co in its oxides, so it may miss one on Rh here, and a shallow level may in truth be deep. At a charge of −1 the extra electrons spread widely from each of the search's usual starting structures that settled in PBEsol, whose conduction band lies too low. So four distorted starting structures were relaxed again at a k-point where that band lies 0.15 eV higher. None gave a settled structure with those electrons localised in the gap. A DX centre isn't ruled out.", "These further numbers aren't settled. A state at a charge of 0 isn't counted, since some of the charge is in a band. If it is counted, then by HSE06's own states, at +1 and 0, (+1/0) lies 0.31 eV below the conduction-band bottom. The energy of so spread an electron depends on the cell. At its one k-point, the perfect crystal's lowest empty level lies 0.05 eV above the conduction-band bottom, and the electron gains up to 0.14 eV by exchange with itself.", "This study doesn't settle the stable charges, so no value is given for them."]}, "run_times": {"this_property": ["Our DFT code, HSE06 single point with band energies (12 atoms, 54 k-points, bands at 4 k-points): 71 s on 16 vCPUs (AMD EPYC).", "Our DFT code, HSE06 single point (12 atoms, 54 k-points): 29 s on 16 vCPUs (AMD EPYC).", "Our DFT code, r²SCAN single point with band energies (12 atoms, 5×5×5 k-mesh, bands at 4 k-points): 12 s on 4 vCPUs (AMD EPYC).", "Our DFT code, r²SCAN DFPT Γ-point phonons, permittivity and Born charges with their ground state (12 atoms, 5×5×5 k-mesh, further k-points of its own for the field's response): 50 s on 16 vCPUs (AMD EPYC).", "pydefect, finite-size charge corrections, 8 runs: 2 to 3 s each on 4 vCPUs, summing to 17 s.", "Our DFT code, HSE06 single point of the perfect supercell for the step to the valence-band top (48 atoms, 1 k-point): 19 s on 16 vCPUs (Intel Xeon).", "Our DFT code, HSE06 single point with band edges for the step to the valence-band top (12 atoms, 64 k-points): 2.8 min on 16 vCPUs (Intel Xeon).", "Its runs, timed or not, include those on the perfect crystal, and the semilocal search for the defect's structures."]}}